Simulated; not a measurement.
{"formula": "NbO(PO4)", "space_group": "Pnma", "property": "large polarons", "method": {"name": "r²SCAN, by Fröhlich's model and Feynman's solution of it, from the band masses, the Born charges and the vibrations at Γ", "program": "dft", "known_error": "In our tests on six simple semiconductors and halides, the electrons' coupling lay within 20% of the value that follows from measurements in five (listed by Devreese, arXiv:cond-mat/0004497) and was half of it in CuCl (whose measured phonon we took from memory), and holes, edges of d or f bands and compounds of Pb, Bi or Po weren't tested."}, "notes": ["Masses are in electron masses, at the polar phonons' energy from each band edge, and α is the Fröhlich coupling. The model leaves out short-range forces, which can trap a carrier whatever its α.", "Here k is in the reciprocal vectors of the cell that is given.", "The remaining notes are on the crystal's structure and ground state.", "The gap in r²SCAN is typically 20 to 30% too narrow, by our tests."], "caution": "Some of these results are doubtful; see the notes after them.", "values": {"electron_frohlich_coupling": null, "electron_polaron_binding_meV": null, "electron_polaron_mass_m_e": null, "hole_frohlich_coupling": null, "hole_polaron_binding_meV": null, "hole_polaron_mass_m_e": null, "mean_longitudinal_polar_phonon_meV": null}, "structure": {"cell": {"a": 11.337, "b": 5.373, "c": 6.725}, "sites": [["Nb", "4c", 0.0624, 0.25, 0.1679], ["P", "4c", 0.3461, 0.25, 0.9726], ["O", "4a", 0, 0, 0], ["O", "4c", 0.2148, 0.25, 0.0286], ["O", "4c", 0.4179, 0.25, 0.1659], ["O", "8d", 0.1273, 0.5158, 0.3537]], "relaxed_in": "r²SCAN", "starting_structure": "a measured one from the Crystallography Open Database"}, "ground_state": {"method": "r²SCAN", "program": "dft", "energy_above_hull_meV_per_atom": 0, "magnetic_order": "none"}, "notes_on_the_results": {"notes": ["A vibration at Γ is imaginary, at 48i cm⁻¹, so the crystal would distort. That vibration's kinetic energy is 93% O.", "ε∞ is 3.84. What follows is for the undistorted crystal, and leaves out any vibration that stays imaginary with the long wave's own field. By the others, 1/ε∞ − 1/ε₀, as a mean over directions, is 0.222. The longitudinal polar modes that screen most lie between 46 and 152 meV. One mean stands for them only roughly. Of all this, only ε∞ counts as a value.", "Electrons, at Γ: the conductivity mass is 0.89, and α uses ⟨√m⟩² = 1.7. Summed over the polar modes, α is 3.65, and with a mean phonon of 88 meV the length √(ħ/2mω) is 5.1 Å. The polaron is bound by 338 meV, and its mass is 5.8. With the band's anisotropy, the coupling is taken to add to the polaron's mass as α = 5.92 would in a round band. By direction and band, the masses run from about 0.35 to 12 or more, so one mass stands for them only roughly. The polaron's mass is unsure, since at so strong a coupling it rises steeply with any error in α, and the carrier may trap itself. None of these numbers for the electrons counts as a value, since the crystal would distort.", "Holes, at the zone-boundary point k = (0.5, 0, 0.5): the conductivity mass is 2.3, and α uses ⟨√m⟩² = 3.6, over 2 bands. Summed over the polar modes, α is 5.37, and with a mean phonon of 88 meV the length √(ħ/2mω) is 3.5 Å. The polaron is bound by 512 meV, and its mass is 72. With the band's anisotropy, the coupling is taken to add to the polaron's mass as α = 8.01 would in a round band. The bands' mixing, which is left out, would make the polaron heavier. By direction and band, the masses run from about 1.1 to 16 or more, so one mass stands for them only roughly. The polaron's mass is unsure, since at so strong a coupling it rises steeply with any error in α, and the carrier may trap itself. None of these numbers for the holes counts as a value, since the crystal would distort, and since in r²SCAN another valley at Γ, or a flat stretch of the band, lies within 0.05 eV of their edge, and the model leaves that out."]}, "run_times": {"this_property": ["r²SCAN DFPT Γ-point phonons, permittivity and Born charges with their ground state (28 atoms, 40 k-points, further k-points of its own for the field's response): 2.4 min on 16 vCPUs (AMD EPYC).", "r²SCAN single point with band energies, 2 runs (28 atoms, 24 k-points, bands at 56 k-points): 12 to 15 s each on 16 vCPUs (AMD EPYC).", "r²SCAN single point with band energies, 2 runs (28 atoms, 24 k-points, bands at 4 k-points): 15 to 16 s each on 4 vCPUs (AMD EPYC).", "Together these used 48 vCPU-minutes."]}}